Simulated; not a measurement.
{"formula": "Ca3V2O8", "space_group": "C2/m", "property": "phonon-limited carrier mobility", "of": {"carriers": "electrons"}, "method": {"name": "An attempt at the iterated Boltzmann equation with all phonons and electron–phonon matrix elements in PBEsol at the structure given, dipoles and quadrupoles included, on bands that our own script fitted to HSE06's, without spin–orbit coupling", "program": "ABINIT 10.8.3, and our DFT code for HSE06's bands", "known_error": "In our tests it found imaginary phonons in several crystals that exist at 300 K, among them halides of silver and thallium, and cubic perovskites."}, "notes": ["The remaining notes are on the crystal's structure and ground state.", "In our tests on thirteen oxides of pentavalent V, the gap in r²SCAN was from 13% narrower than the measured one to 30% wider, and more often wider."], "structure": {"cell": {"a": 9.819, "b": 5.498, "c": 6.838, "beta": 114.37}, "sites": [["Ca", "2a", 0, 0, 0], ["Ca", "4i", 0.1763, 0, 0.5851], ["V", "4i", 0.3943, 0, 0.2079], ["O", "4i", 0.2577, 0, 0.3055], ["O", "4i", 0.3177, 0, 0.9387], ["O", "8j", -0.0013, 0.2407, 0.2947]], "relaxed_in": "r²SCAN", "starting_structure": "a calculated one from the Materials Project"}, "values": {"drift_mobility_300K_cm2_per_V_s": null}, "ground_state": {"method": "r²SCAN", "program": "our DFT code", "energy_above_hull_meV_per_atom": 0, "magnetic_order": "none"}, "notes_on_the_results": {"notes": ["No value is given, since the crystal has imaginary phonons in PBEsol at this structure, which wasn't relaxed in PBEsol. The crystal may distort, or be held by its atoms' own motion, or PBEsol may be wrong at this structure.", "The run's numbers follow all the same, and may be far off. Its mobility at 300 K came out at 4.4 cm²/(V s) as a mean over directions, with principal values of 3.9, 4.1 and 5.1. The imaginary phonons, which reach about 11i meV, are left out of the scattering. Real phonons near zero energy scatter too strongly, since nothing here stiffens them as the atoms' own motion would at 300 K.", "The electrons lie in two valleys at the zone-boundary point k = (0.5, 0.5, 0) in the cell's reciprocal vectors. The band's next minimum is 0.10 eV further from the gap, in one valley at the zone-boundary point k = (1, 0, −0.5) in the cell's reciprocal vectors. HSE06 can misplace one valley against another by 0.1 eV, which could change the mobility severalfold.", "Averaged over the electrons at 300 K, their conductivity mass is 2.19 mₑ as a mean over directions and their density-of-states mass, for all the valleys together, 3.29 mₑ. The mobility and that conductivity mass imply that they lose their momentum every 5.4 fs.", "With PBEsol's gap widened by 1.61 eV to HSE06's, the electronic permittivity is 3.5 as a mean over directions. The highest phonon has 124 meV.", "With a third as many wavevectors for the carriers, the mobility is 10% lower, so a finer mesh would probably raise it further.", "The electrons are scattered so strongly that they may be trapped as polarons and hop. Their mobility would then be far lower than this."]}, "run_times": {"this_property": ["ABINIT, PBEsol search for band valleys with its ground state (13 atoms): 28 min on 32 vCPUs (Intel Xeon).", "ABINIT, PBEsol DFPT electron–phonon coupling with its ground state and iterative Boltzmann mobilities, completed despite an imaginary phonon (13 atoms, 3×3×3 q-mesh, k-meshes up to 10×10×8 near the band edge): 5.8 h on 60 vCPUs (AMD EPYC)."]}}